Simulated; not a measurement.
{"subject": "A step of wet etching: the Al–O bond of Al(OH)₂(H₂O)–OSi(OH)₃, attacked in water by HF₂⁻ with NH₄⁺, with 3 further water molecules", "context": "The cluster is a free molecule that stands for one site of a silicate of Al, with no lattice to hold it. A metal starts with at most four neighbours here, fewer than it has in many solids, and so may react far more easily than its film. Its levels include its uptake of water, which is taken to be fast, so they aren't like for like with a nonmetal's. It can take up only the case's own few waters, which it shares with any second metal, so it may still have too few. The etchant is met in buffered HF. Clusters and etchants are crossed systematically, so this needn't be a workable etch, and one step's rate isn't a film's etch rate.", "cluster_smiles": "O[Si](O)(O)[O:2][Al:1]([OH])([OH])<-[OH2]", "etchant_smiles": "[F-:3].F.[NH4+]", "numbered_atoms": "1 is the centre, 2 leaves it, and 3 or an atom like it attacks. Protons on N, O, S and halogens are free to move, so the names are of the starting forms.", "total_charge": 0, "method": {"search": "A learned potential (OrbMol-v2), with a correction for the solvent that we fitted to DFT, searched at random for the complexes, intermediates and saddles, with protons passing directly or by way of the other molecules. It kept only paths on which the named etchant breaks the named bond, though a water may bind the centre too, and which leave the cluster's other bonds whole. So an attack by another of the molecules, on another bond or on a capping group may be faster. It also left out structures with a further bridge to a metal, which can be much lower. Most of that search ran on a quicker network that we taught to copy the potential, which then refined the lowest. A second search tried more of the waters on each metal, and other ways of sharing them and their protons, at the minima and saddles of the likelier paths, and a third did so again at those that then seemed to decide the barrier. DFT converged those that seemed clearly lower, and ωB97M-V chose among them. B3LYP-D4 binds each of a metal's ligands about 10 kJ/mol more weakly than ωB97M-V. That, and its liking for H₃O⁺, were then allowed for in choosing those forms, the paths and the side wells. All structures are closed shells, so no path by way of radicals, or of the solid's own electrons and holes, was searched.", "structures_and_vibrations": "B3LYP-D4 in PySCF, in a C-PCM continuum of water with SMD's radii (but at least 2 Å for metals), then converged the lowest candidates, followed each saddle downhill to both its ends by relaxations in short steps, and gave the vibrations, by differences of its forces. Its basis is def2-SVP on H to F, and def2-TZVP on heavier atoms without the main groups' f functions, with diffuse functions on N, chalcogens and halogens. Every structure, vibration and energy here is from DFT or beyond. ", "energies": "Final energies are single points by PySCF, in the def2-TZVPD basis with density fitting, in SMD's continuum of water at 25 °C, with SMD18's radii for Br and I and at least 2 Å for each metal. Elements past Kr have def2's scalar-relativistic core potentials, and there is no other relativity, no spin–orbit coupling and no counterpoise correction. The second continuum is C-PCM, with 1.2 times the van der Waals radii (1.32 Å for H, and at least 2.4 Å for metals) and no surface tensions. The values in a vacuum are on the same structures. There most ions with two or more negative charges don't bind their last electrons, which only the basis holds in. CCSD(T) is a composite estimate of its basis limit in a vacuum, with ωB97M-V's solvation energy added: Hartree–Fock in quadruple zeta, MP2's correlation extrapolated from triple and quadruple zeta (both by PySCF), and Psi4's DLPNO-CCSD(T) less its local MP2 in triple zeta, with its normal cut-offs, but for a tight one on pairs and looser ones on triples. The bases are jun-cc-pV(n+d)Z for H, B to F and Al to Cl, cc-pwCVnZ for the d block, and aug-cc-pwCVnZ less its highest diffuse shell for the heavier p block, with core potentials from Cu on. The d block's outer cores and the heavier p block's d shells are correlated, and other cores are frozen. On 14 small reactions of ours, the local approximation was 0.014 eV (0.6% of their mean size) from canonical CCSD(T) on average, and at most 0.04 eV (3%), and bound every complex a little too weakly.", "charges_and_bond_orders": "Charges, Wiberg's bond orders (both in intrinsic atomic orbitals) and frontier levels are ωB97M-V's in SMD. Atoms are numbered by their lines in that point's own structure, and angles are in degrees.", "free_energies": "A free energy adds to each method's energy the zero-point and thermal terms of a rigid rotor and harmonic oscillator, with Grimme's free-rotor entropy for soft modes, at 1 mol/L. Each state is the lowest arrangement that was found for it, with no symmetry number or entropy of conformers, so values are for one bond. Changes of conformer and of hydrogen bonds, the moves of protons away from an intermediate's centre or within the reactants' and products' complexes, and a metal's uptake of water are all taken to be fast.", "barriers_and_rates": "The barrier is the largest rise in free energy along the path, from the separate reactants, their complex, or any intermediate that is reached before that rise's top. B3LYP-D4, with estimated thermal terms, judges which minima off the path are so reached. But where such a minimum seemed deep enough to raise the barrier, and its way in lay within about 30 kJ/mol of that top, ωB97M-V at 25 °C settles it for all methods. Every method's barrier is along the path that is lowest by ωB97M-V, which needn't be its own lowest. Rates are Eyring's, with no tunnelling or recrossing. The continuum is that of pure water at 25 °C at every temperature, which is a rough stand-in for a hot or concentrated bath, and its own entropy is counted in the energy. Bringing molecules together costs a gas's entropy here, so a barrier from the separate reactants probably grows too fast with temperature, by roughly 15 kJ/mol in 100 K, and these rates give no reliable activation energy."}, "known_errors": "These calculations missed their check against measurements, in every method. On 31 measured rates of molecules in water, ωB97M-V's barriers are 13 kJ/mol (17%) off on average, which is over a hundredfold in rate. It orders 49 of 53 clearly different pairs of molecules' rates rightly, but its differences are about as far off as the measured ones are large. Against 19 etch rates of Si, Ge and their compounds, each taken as one site's barrier, it's 27 kJ/mol (30%) off, and orders only 16 of 21 clear pairs rightly, so it doesn't predict selectivities. Its 22 activation energies are 30 kJ/mol (51%) too low on average. No molecule tested an oxidation, fluoride's attack on Si, or any bond of Si or Ge but Si–O, and nothing tested HfO₂, ZrO₂, a low-k film or any III–V compound but AlN. For metals, ωB97M-V's barriers are 15 kJ/mol (29%) too low on average for eight exchanges on dissolved Al and Ga. Against nine etch rates of metals' oxides they are 44 (54%) too low, and order only 8 of 14 clear pairs rightly. In our own tests, three new searches in place of the one, with an earlier and less thorough way of following them up, moved 102 barriers by 4 kJ/mol (6%) on average, 13 of them by over 10, and by at most 26. Converging and vibrating the structures again in a triple-zeta basis on every atom moved 21 smaller cases' barriers by 1.2 kJ/mol (1.4%) on average, and by at most 4. The forces leave out the grid's response. Adding it, on a finer grid, moved 34 structures' free energies by 0.3 kJ/mol on average (0.4% of a typical barrier), and by at most 3.", "separate_reactants": {"about": "The zero of every level is the cluster alone at 1 mol/L, and the etchant together with its waters at 1 mol/L, each in the continuum. That leaves out the coming together of HF₂⁻ and NH₄⁺ from a dilute bath, whose free energy is +11 kJ/mol by ωB97M-V at 1 mol/L, from three waters round each. Its metal has taken up no more water there, so the other levels include any that it then binds.", "cluster": {"centre": "Al2", "centre's_charge": 1.58, "centre's_neighbours": [{"atoms": "Al2–O5", "group": "O(Si), which leaves", "length_ang": 1.746, "bond_order": 0.56, "charge": -1.08, "hydrogen_bonds_accepted": 0}, {"atoms": "Al2–O1", "group": "OH", "length_ang": 1.735, "bond_order": 0.66, "charge": -0.99, "hydrogen_bonds_accepted": 0, "angle_from_the_leaving_atom": 117}, {"atoms": "Al2–O3", "group": "OH", "length_ang": 1.735, "bond_order": 0.66, "charge": -0.99, "hydrogen_bonds_accepted": 0, "angle_from_the_leaving_atom": 111}, {"atoms": "Al2–O4", "group": "OH₂", "length_ang": 1.889, "bond_order": 0.37, "charge": -0.72, "hydrogen_bonds_accepted": 0, "angle_from_the_leaving_atom": 98}], "highest_filled_eV": -10.998, "lowest_empty_eV": 0.437}, "etchant_with_its_waters": {"molecules": "HF₂⁻ + NH₄⁺ + 3 H₂O", "highest_filled_eV": -11.541}}, "mechanism": "binding first: the metal takes a new group, beside its waters or in place of one, and the bond breaks afterwards", "lowest_path_found": [{"point": "the reactants' complex", "molecules": "AlSiH₇O₇ + F⁻ + HF + NH₄⁺ + 3 H₂O", "free_energy_at_25_C_kJ_per_mol": {"ωB97M-V": -15.2, "PBE0-D3(BJ)": -30.0, "r²SCAN-D4": -32.5, "LC-ωPBE-D3(BJ)": -21.0, "ωB97M-V in C-PCM": -19.6}, "energy_without_thermal_terms_by_ωB97M-V_kJ_per_mol": -86.4, "centre": "Al6", "centre's_charge": 1.58, "centre's_neighbours": [{"atoms": "Al6–O5", "group": "O(Si), which leaves", "length_ang": 1.722, "bond_order": 0.61, "charge": -1.07, "hydrogen_bonds_accepted": 0}, {"atoms": "Al6–O7", "group": "OH", "length_ang": 1.775, "bond_order": 0.53, "charge": -0.85, "hydrogen_bonds_accepted": 1, "angle_from_the_leaving_atom": 108}, {"atoms": "Al6–O8", "group": "OH", "length_ang": 1.745, "bond_order": 0.62, "charge": -0.94, "hydrogen_bonds_accepted": 1, "angle_from_the_leaving_atom": 110}, {"atoms": "Al6–O9", "group": "OH₂", "length_ang": 1.824, "bond_order": 0.44, "charge": -0.77, "hydrogen_bonds_accepted": 0, "angle_from_the_leaving_atom": 110}]}, {"point": "saddle 1", "what": "Between the two ends of its descents, Al6–F10 forms and H19 moves from F11 to O7.", "unstable_mode_per_cm": "134i", "that_mode_mostly_changes": ["Al6–F10"], "free_energy_at_25_C_kJ_per_mol": {"ωB97M-V": 4.6, "PBE0-D3(BJ)": -1.2, "r²SCAN-D4": -11.5, "LC-ωPBE-D3(BJ)": 3.1, "ωB97M-V in C-PCM": 7.2}, "energy_without_thermal_terms_by_ωB97M-V_kJ_per_mol": -70.6, "centre": "Al6", "centre's_charge": 1.53, "centre's_neighbours": [{"atoms": "Al6–O5", "group": "O(Si), which leaves", "length_ang": 1.749, "bond_order": 0.56, "charge": -1.06, "hydrogen_bonds_accepted": 1}, {"atoms": "Al6–O7", "group": "OH₂", "length_ang": 1.828, "bond_order": 0.45, "charge": -0.79, "hydrogen_bonds_accepted": 0, "angle_from_the_leaving_atom": 100}, {"atoms": "Al6–O8", "group": "OH", "length_ang": 1.732, "bond_order": 0.68, "charge": -0.97, "hydrogen_bonds_accepted": 0, "angle_from_the_leaving_atom": 126}, {"atoms": "Al6–O9", "group": "OH₂", "length_ang": 1.837, "bond_order": 0.43, "charge": -0.75, "hydrogen_bonds_accepted": 0, "angle_from_the_leaving_atom": 110}, {"atoms": "Al6–F10", "group": "F", "length_ang": 2.606, "bond_order": 0.14, "charge": -0.64, "hydrogen_bonds_accepted": 3, "angle_from_the_leaving_atom": 81}], "other_changing_bonds": [{"atoms": "O7–H19", "length_ang": 1.137, "bond_order": 0.49}, {"atoms": "F11–H19", "length_ang": 1.221, "bond_order": 0.34}]}, {"point": "intermediate 1", "what": "an intermediate with the bond whole, and a new group other than water on the metal", "molecules": "AlSiH₆O₆F + F⁻ + NH₄⁺ + 4 H₂O", "free_energy_at_25_C_kJ_per_mol": {"ωB97M-V": -47.4, "PBE0-D3(BJ)": -56.8, "r²SCAN-D4": -60.6, "LC-ωPBE-D3(BJ)": -46.5, "ωB97M-V in C-PCM": -50.0}, "energy_without_thermal_terms_by_ωB97M-V_kJ_per_mol": -130.8, "centre": "Al6", "centre's_charge": 1.6, "centre's_neighbours": [{"atoms": "Al6–O5", "group": "O(Si), which leaves", "length_ang": 1.742, "bond_order": 0.57, "charge": -1.06, "hydrogen_bonds_accepted": 1}, {"atoms": "Al6–O7", "group": "OH", "length_ang": 1.752, "bond_order": 0.59, "charge": -0.92, "hydrogen_bonds_accepted": 2, "angle_from_the_leaving_atom": 110}, {"atoms": "Al6–O8", "group": "OH₂", "length_ang": 1.82, "bond_order": 0.45, "charge": -0.78, "hydrogen_bonds_accepted": 0, "angle_from_the_leaving_atom": 108}, {"atoms": "Al6–F11", "group": "F", "length_ang": 1.697, "bond_order": 0.57, "charge": -0.65, "hydrogen_bonds_accepted": 0, "angle_from_the_leaving_atom": 111}]}, {"point": "saddle 2", "what": "Between the two ends of its descents, Al6–F10 forms.", "unstable_mode_per_cm": "146i", "that_mode_mostly_changes": ["Al6–F10"], "free_energy_at_25_C_kJ_per_mol": {"ωB97M-V": -25.3, "PBE0-D3(BJ)": -28.7, "r²SCAN-D4": -37.0, "LC-ωPBE-D3(BJ)": -23.8, "ωB97M-V in C-PCM": -28.7}, "energy_without_thermal_terms_by_ωB97M-V_kJ_per_mol": -106.1, "centre": "Al6", "centre's_charge": 1.55, "centre's_neighbours": [{"atoms": "Al6–O5", "group": "O(Si), which leaves", "length_ang": 1.75, "bond_order": 0.55, "charge": -1.05, "hydrogen_bonds_accepted": 1}, {"atoms": "Al6–O7", "group": "OH", "length_ang": 1.753, "bond_order": 0.6, "charge": -0.94, "hydrogen_bonds_accepted": 1, "angle_from_the_leaving_atom": 119}, {"atoms": "Al6–O8", "group": "OH₂", "length_ang": 1.845, "bond_order": 0.42, "charge": -0.74, "hydrogen_bonds_accepted": 0, "angle_from_the_leaving_atom": 114}, {"atoms": "Al6–F10", "group": "F", "length_ang": 2.51, "bond_order": 0.15, "charge": -0.67, "hydrogen_bonds_accepted": 2, "angle_from_the_leaving_atom": 86}, {"atoms": "Al6–F11", "group": "F", "length_ang": 1.721, "bond_order": 0.53, "charge": -0.67, "hydrogen_bonds_accepted": 0, "angle_from_the_leaving_atom": 104}]}, {"point": "intermediate 2", "what": "an intermediate with the bond whole, and a new group other than water on the metal", "molecules": "AlSiH₄O₅F₂⁻ + NH₄⁺ + 5 H₂O", "free_energy_at_25_C_kJ_per_mol": {"ωB97M-V": -84.7, "PBE0-D3(BJ)": -91.6, "r²SCAN-D4": -91.0, "LC-ωPBE-D3(BJ)": -80.6, "ωB97M-V in C-PCM": -97.8}, "energy_without_thermal_terms_by_ωB97M-V_kJ_per_mol": -163.2, "centre": "Al6", "centre's_charge": 1.61, "centre's_neighbours": [{"atoms": "Al6–O5", "group": "O(Si), which leaves", "length_ang": 1.727, "bond_order": 0.59, "charge": -1.07, "hydrogen_bonds_accepted": 0}, {"atoms": "Al6–O8", "group": "OH", "length_ang": 1.76, "bond_order": 0.56, "charge": -0.92, "hydrogen_bonds_accepted": 2, "angle_from_the_leaving_atom": 109}, {"atoms": "Al6–F10", "group": "F", "length_ang": 1.707, "bond_order": 0.56, "charge": -0.66, "hydrogen_bonds_accepted": 0, "angle_from_the_leaving_atom": 112}, {"atoms": "Al6–F11", "group": "F", "length_ang": 1.724, "bond_order": 0.51, "charge": -0.64, "hydrogen_bonds_accepted": 1, "angle_from_the_leaving_atom": 108}]}, {"point": "saddle 3", "what": "Between the two ends of its descents, H26 moves from O14 to O5.", "unstable_mode_per_cm": "476i", "that_mode_mostly_changes": ["O5–H26", "O14–H26"], "free_energy_at_25_C_kJ_per_mol": {"ωB97M-V": -27.1, "PBE0-D3(BJ)": -31.5, "r²SCAN-D4": -44.9, "LC-ωPBE-D3(BJ)": -25.8, "ωB97M-V in C-PCM": -33.2}, "energy_without_thermal_terms_by_ωB97M-V_kJ_per_mol": -105.2, "centre": "Al6", "centre's_charge": 1.51, "centre's_neighbours": [{"atoms": "Al6–O5", "group": "O(Si), which leaves", "length_ang": 1.962, "bond_order": 0.34, "charge": -0.98, "hydrogen_bonds_accepted": 1}, {"atoms": "Al6–O7", "group": "OH", "length_ang": 1.799, "bond_order": 0.55, "charge": -0.94, "hydrogen_bonds_accepted": 1, "angle_from_the_leaving_atom": 86}, {"atoms": "Al6–O8", "group": "OH", "length_ang": 1.819, "bond_order": 0.5, "charge": -0.89, "hydrogen_bonds_accepted": 2, "angle_from_the_leaving_atom": 86}, {"atoms": "Al6–F10", "group": "F", "length_ang": 1.768, "bond_order": 0.47, "charge": -0.64, "hydrogen_bonds_accepted": 1, "angle_from_the_leaving_atom": 90}, {"atoms": "Al6–F11", "group": "F", "length_ang": 1.792, "bond_order": 0.47, "charge": -0.7, "hydrogen_bonds_accepted": 0, "angle_from_the_leaving_atom": 178}], "other_changing_bonds": [{"atoms": "O5–H26", "length_ang": 1.272, "bond_order": 0.35}, {"atoms": "O14–H26", "length_ang": 1.159, "bond_order": 0.47}]}, {"point": "intermediate 3", "what": "an intermediate with the bond whole, and a new group other than water on the metal", "molecules": "AlSiH₆O₆F₂⁻ + NH₄⁺ + 4 H₂O", "free_energy_at_25_C_kJ_per_mol": {"ωB97M-V": -46.4, "PBE0-D3(BJ)": -45.2, "r²SCAN-D4": -53.9, "LC-ωPBE-D3(BJ)": -39.8, "ωB97M-V in C-PCM": -57.0}, "energy_without_thermal_terms_by_ωB97M-V_kJ_per_mol": -133.1, "centre": "Al6", "centre's_charge": 1.53, "centre's_neighbours": [{"atoms": "Al6–O5", "group": "OH(Si), which leaves", "length_ang": 2.087, "bond_order": 0.27, "charge": -0.86, "hydrogen_bonds_accepted": 0}, {"atoms": "Al6–O7", "group": "OH", "length_ang": 1.8, "bond_order": 0.52, "charge": -0.9, "hydrogen_bonds_accepted": 2, "angle_from_the_leaving_atom": 85}, {"atoms": "Al6–O8", "group": "OH", "length_ang": 1.8, "bond_order": 0.53, "charge": -0.92, "hydrogen_bonds_accepted": 2, "angle_from_the_leaving_atom": 83}, {"atoms": "Al6–F10", "group": "F", "length_ang": 1.749, "bond_order": 0.49, "charge": -0.64, "hydrogen_bonds_accepted": 1, "angle_from_the_leaving_atom": 86}, {"atoms": "Al6–F11", "group": "F", "length_ang": 1.766, "bond_order": 0.49, "charge": -0.69, "hydrogen_bonds_accepted": 0, "angle_from_the_leaving_atom": 178}]}, {"point": "saddle 4", "what": "Between the two ends of its descents, Al6–O5 breaks.", "unstable_mode_per_cm": "68i", "that_mode_mostly_changes": ["O5–Al6"], "free_energy_at_25_C_kJ_per_mol": {"ωB97M-V": -46.8, "PBE0-D3(BJ)": -46.6, "r²SCAN-D4": -53.0, "LC-ωPBE-D3(BJ)": -38.4, "ωB97M-V in C-PCM": -59.5}, "energy_without_thermal_terms_by_ωB97M-V_kJ_per_mol": -128.6, "note": "By ωB97M-V, with the thermal terms, it lies under a neighbouring minimum, and so is no barrier from that side.", "centre": "Al6", "centre's_charge": 1.56, "centre's_neighbours": [{"atoms": "Al6–O5", "group": "OH(Si), which leaves", "length_ang": 2.584, "bond_order": 0.14, "charge": -0.88, "hydrogen_bonds_accepted": 0}, {"atoms": "Al6–O7", "group": "OH", "length_ang": 1.766, "bond_order": 0.57, "charge": -0.94, "hydrogen_bonds_accepted": 1, "angle_from_the_leaving_atom": 78}, {"atoms": "Al6–O8", "group": "OH", "length_ang": 1.776, "bond_order": 0.55, "charge": -0.91, "hydrogen_bonds_accepted": 2, "angle_from_the_leaving_atom": 79}, {"atoms": "Al6–F10", "group": "F", "length_ang": 1.736, "bond_order": 0.52, "charge": -0.68, "hydrogen_bonds_accepted": 0, "angle_from_the_leaving_atom": 177}, {"atoms": "Al6–F11", "group": "F", "length_ang": 1.725, "bond_order": 0.51, "charge": -0.63, "hydrogen_bonds_accepted": 1, "angle_from_the_leaving_atom": 77}]}, {"point": "the products' complex", "molecules": "SiH₄O₄ + AlH₂O₂F₂⁻ + NH₄⁺ + 4 H₂O", "free_energy_at_25_C_kJ_per_mol": {"ωB97M-V": -56.3, "PBE0-D3(BJ)": -64.5, "r²SCAN-D4": -65.0, "LC-ωPBE-D3(BJ)": -51.9, "ωB97M-V in C-PCM": -66.8}, "energy_without_thermal_terms_by_ωB97M-V_kJ_per_mol": -135.3, "centre": "Al6", "centre's_charge": 1.61, "centre's_neighbours": [{"atoms": "Al6–O5", "group": "OH(Si), which leaves", "length_ang": 3.814, "bond_order": 0, "charge": -0.92, "hydrogen_bonds_accepted": 1}, {"atoms": "Al6–O7", "group": "OH", "length_ang": 1.769, "bond_order": 0.55, "charge": -0.9, "hydrogen_bonds_accepted": 2}, {"atoms": "Al6–O8", "group": "OH", "length_ang": 1.745, "bond_order": 0.61, "charge": -0.96, "hydrogen_bonds_accepted": 1}, {"atoms": "Al6–F10", "group": "F", "length_ang": 1.706, "bond_order": 0.56, "charge": -0.66, "hydrogen_bonds_accepted": 0}, {"atoms": "Al6–F11", "group": "F", "length_ang": 1.724, "bond_order": 0.51, "charge": -0.64, "hydrogen_bonds_accepted": 1}]}], "barrier": {"at_25_C_kJ_per_mol": {"ωB97M-V": 57.6, "PBE0-D3(BJ)": 60.1, "r²SCAN-D4": 46.1, "LC-ωPBE-D3(BJ)": 54.8, "ωB97M-V in C-PCM": 64.6}, "range_over_the_methods_kJ_per_mol": 18.5, "that_range_as_percent_of_ωB97M-V's_barrier": 32, "by_ωB97M-V_it_runs": "from intermediate 2 to saddle 3", "its_parts_by_ωB97M-V_kJ_per_mol": {"energy_in_a_vacuum": 113.1, "the_continuum": -55.2, "zero_point_energy": -6.8, "thermal_enthalpy": -5.4, "minus_T_times_entropy": 11.9}, "the_same_rise_by_the_structures'_B3LYP-D4_kJ_per_mol": 61.4}, "rates": [{"celsius": 25, "barrier_by_ωB97M-V_kJ_per_mol": 57.6, "log10_of_the_rate_per_second_with_1_mol_per_L_of_etchant_with_its_parts_together": {"ωB97M-V": 2.7, "PBE0-D3(BJ)": 2.3, "r²SCAN-D4": 4.7, "LC-ωPBE-D3(BJ)": 3.2, "ωB97M-V in C-PCM": 1.5}}, {"celsius": 80, "barrier_by_ωB97M-V_kJ_per_mol": 59.5, "log10_of_the_rate_per_second_with_1_mol_per_L_of_etchant_with_its_parts_together": {"ωB97M-V": 4.1, "PBE0-D3(BJ)": 3.7, "r²SCAN-D4": 5.8, "LC-ωPBE-D3(BJ)": 4.5, "ωB97M-V in C-PCM": 3.0}}], "net_reaction": {"about": "That bond's reaction with the neutral reagent, between separate molecules in the continuum with no explicit water, each at 1 mol/L but for water, which is pure. Against eight measured equilibria, ωB97M-V's net reactions are 28 kJ/mol (109%) too favourable for the four in which HF replaces a borate's OH, and 6 (47%) off on average for the rest. Against the NBS tables (Wagman et al., J. Phys. Chem. Ref. Data 11, Suppl. 2, 1982), ωB97M-V in SMD hydrates a lone HF 14 kJ/mol (43%) too weakly, and a water 4 kJ/mol (16%) too strongly, which by itself makes the side with HF too high.", "smiles": "F + [OH][Al]([OH])(<-[OH2])[O][Si](O)(O)O >> O[Si](O)(O)O + [OH][Al]([OH])(<-[OH2])[F]", "free_energy_at_25_C_kJ_per_mol": {"ωB97M-V": -40.3, "PBE0-D3(BJ)": -37.3, "r²SCAN-D4": -40.5, "LC-ωPBE-D3(BJ)": -38.7, "CCSD(T)": -40.1, "ωB97M-V in C-PCM": -31.5}, "energy_without_thermal_terms_by_ωB97M-V_kJ_per_mol": -26.8}, "other_saddles_or_held_points": {"about": "These are the structures' own B3LYP-D4 energies, with no thermal terms, above the reactants' complex. None is on the paths above.", "list": [{"between": ["intermediate 1", "an intermediate with the bond whole, and a new group other than water on the metal"], "is_a_saddle": true, "energy_kJ_per_mol": 8.1, "changing_bonds_ang": ["O–H 1.26", "O–H 1.16"]}, {"between": ["the products' complex", "an intermediate with the bond whole, and a new group other than water on the metal"], "is_a_saddle": true, "energy_kJ_per_mol": 10.4, "changing_bonds_ang": ["O–Al 2.76"]}]}, "starts_in_the_search": 9973, "series": ["M(OH)₂(H₂O)–OSi(OH)₃, in which what changes is the element M", "Al(OH)₂(H₂O)–OSi(OH)₃ with each etchant"], "structures_ang": {"the separate cluster": ["O 0.134 1.216 2.750", "Al 0.740 0.417 1.334", "O 2.472 0.324 1.316", "O 0.028 -1.332 1.302", "O 0.112 0.955 -0.204", "Si -0.574 0.390 -1.535", "O 0.335 0.539 -2.889", "O -0.872 -1.205 -1.175", "O -1.940 1.174 -1.977", "H -0.822 1.285 2.871", "H 2.945 0.291 2.158", "H -0.344 -1.583 0.410", "H 0.518 -2.089 1.665", "H 1.223 0.153 -2.888", "H -1.303 -1.795 -1.811", "H -2.653 1.261 -1.327"], "the reactants' complex": ["O 2.802 1.320 -0.430", "Si 2.017 -0.090 -0.145", "O 1.569 -0.724 -1.581", "O 3.112 -1.146 0.502", "O 0.785 0.126 0.867", "Al -0.908 0.214 1.169", "O -1.216 1.707 2.076", "O -1.453 -1.249 1.948", "O -1.807 0.376 -0.410", "F 0.153 -2.859 -1.525", "F 0.085 3.673 1.878", "N 0.118 -3.372 1.063", "O -0.826 2.149 -2.036", "O 1.099 3.443 -0.586", "O -2.190 -1.840 -1.650", "H 2.241 2.130 -0.504", "H 1.024 -1.566 -1.575", "H 3.409 -0.978 1.409", "H -0.507 2.790 1.977", "H -2.398 -1.403 2.085", "H -1.445 1.067 -1.063", "H -1.986 -0.486 -0.934", "H -2.115 1.915 2.370", "H -0.513 -2.636 1.469", "H 1.057 -3.276 1.464", "H 0.163 -3.236 0.011", "H -0.241 -4.305 1.285", "H -0.356 1.694 -2.752", "H -0.126 2.648 -1.546", "H 0.753 3.619 0.322", "H 1.420 4.294 -0.921", "H -1.282 -2.272 -1.658", "H -2.440 -1.729 -2.579"], "saddle 1": ["O 2.532 1.422 -0.854", "Si 2.020 0.043 -0.133", "O 1.791 -1.169 -1.210", "O 3.247 -0.456 0.841", "O 0.647 0.280 0.698", "Al -1.058 0.499 0.375", "O -1.358 2.057 1.283", "O -2.341 -0.489 0.990", "O -1.290 1.103 -1.344", "F -0.709 -1.760 -0.878", "F -0.190 4.001 0.643", "N -0.197 -3.281 1.246", "O -1.524 -0.787 -3.103", "O 0.455 3.027 -1.659", "O 0.667 -1.252 3.033", "H 1.844 2.030 -1.216", "H 0.854 -1.504 -1.191", "H 3.683 0.206 1.398", "H -0.802 3.007 0.998", "H -2.413 -1.353 0.564", "H -0.683 1.857 -1.626", "H -1.412 0.455 -2.114", "H -2.279 2.287 1.479", "H 0.527 -3.976 1.037", "H -1.035 -3.767 1.581", "H -0.427 -2.727 0.377", "H 0.148 -2.625 1.985", "H -2.444 -1.004 -3.316", "H -1.276 -1.369 -2.333", "H 0.480 3.669 -2.385", "H 0.238 3.533 -0.824", "H 0.734 -0.613 2.288", "H 1.572 -1.344 3.369"], "intermediate 1": ["O -1.067 1.992 0.934", "Si -0.900 1.549 -0.640", "O -2.087 2.214 -1.568", "O 0.529 2.128 -1.169", "O -1.043 -0.048 -0.830", "Al -0.875 -1.606 -0.070", "O -1.381 -1.528 1.605", "O 0.886 -2.065 -0.126", "O 2.782 0.721 -0.721", "F 2.423 -0.818 1.345", "F -1.684 -2.799 -0.966", "N 0.487 0.288 2.788", "O -2.988 0.582 2.196", "O 2.039 -1.412 -2.369", "O -0.343 -0.628 -3.533", "H -1.845 1.591 1.408", "H -2.182 3.178 -1.567", "H 1.367 1.636 -0.962", "H -1.535 -2.354 2.085", "H 1.520 -1.588 0.542", "H 2.729 0.183 0.118", "H 0.643 0.442 3.788", "H 3.612 1.220 -0.674", "H 1.359 -0.066 2.311", "H -0.252 -0.425 2.625", "H -0.702 -0.379 -2.654", "H 0.171 1.157 2.331", "H -3.829 0.528 1.717", "H -2.517 -0.268 1.998", "H 1.328 -1.922 -1.033", "H 2.418 -0.598 -1.969", "H -0.327 0.198 -4.041", "H 1.265 -1.101 -2.898"], "saddle 2": ["O -1.453 1.877 1.171", "Si -0.943 1.684 -0.376", "O -2.134 2.316 -1.322", "O 0.413 2.572 -0.584", "O -0.657 0.136 -0.740", "Al -0.644 -1.501 -0.121", "O -1.240 -1.803 1.499", "O 0.862 -2.460 -0.588", "O 2.590 1.036 -0.219", "F 1.376 -0.795 1.190", "F -1.779 -2.326 -1.117", "N 0.629 1.028 2.931", "O -3.121 0.030 2.120", "O 1.564 -2.397 -3.049", "O 0.408 0.030 -3.331", "H -2.162 1.256 1.505", "H -2.039 2.238 -2.283", "H 1.269 2.081 -0.451", "H -0.586 -1.664 2.199", "H 1.578 -2.065 -0.040", "H 2.187 0.310 0.333", "H 1.370 1.711 3.116", "H 3.286 1.422 0.333", "H 0.990 0.253 2.302", "H 0.298 0.642 3.821", "H 0.031 0.082 -2.422", "H -0.160 1.489 2.434", "H -3.922 -0.136 1.600", "H -2.504 -0.722 1.904", "H 1.157 -2.493 -1.571", "H 1.164 -1.516 -3.280", "H 1.075 0.733 -3.365", "H 1.100 -3.049 -3.598"], "intermediate 2": ["O 1.651 -1.151 0.384", "Si 0.521 -1.470 1.543", "O 1.262 -2.229 2.805", "O -0.519 -2.613 1.012", "O -0.195 -0.103 1.978", "Al -1.523 1.000 2.014", "O 1.588 -2.453 -2.015", "O -2.338 0.962 0.455", "O -2.391 -1.588 -0.618", "F -2.615 0.658 3.281", "F -0.904 2.578 2.328", "N -0.496 1.283 -1.643", "O 2.026 1.410 -0.311", "O 1.719 3.044 1.817", "O -0.721 -1.301 -2.826", "H 2.849 1.619 -0.778", "H 2.053 -1.811 3.176", "H -1.239 -2.292 0.402", "H 1.644 -2.036 -1.119", "H -3.155 1.469 0.347", "H -1.891 -1.506 -1.461", "H -0.542 0.397 -2.188", "H -2.445 -0.669 -0.262", "H -0.688 2.078 -2.259", "H -1.213 1.243 -0.880", "H 1.823 -0.200 0.150", "H 0.450 1.387 -1.222", "H 1.968 2.047 0.451", "H 1.518 -3.405 -1.846", "H 1.840 3.986 1.621", "H 0.766 2.947 2.032", "H 0.119 -1.788 -2.612", "H -0.921 -1.492 -3.754"], "saddle 3": ["O 1.445 1.382 -2.326", "Si 0.655 0.007 -1.935", "O 1.353 -1.309 -2.611", "O -0.906 0.154 -2.481", "O 0.535 -0.154 -0.328", "Al 1.303 -1.379 0.999", "O 2.351 0.000 1.488", "O -0.400 -1.634 1.582", "O -2.320 2.218 -1.146", "F 1.851 -2.431 -0.312", "F 1.974 -2.481 2.243", "N -2.396 -1.165 -0.207", "O 3.257 1.702 -0.354", "O -0.523 1.743 0.762", "O -1.459 0.473 2.836", "H 2.184 1.585 -1.687", "H 1.631 -1.951 -1.915", "H -1.108 0.028 -3.421", "H 2.962 -0.207 2.208", "H -0.484 -2.380 2.192", "H -3.228 1.944 -0.947", "H -1.619 -1.395 0.484", "H -1.966 1.520 -1.739", "H -2.936 -2.007 -0.428", "H -1.994 -0.776 -1.075", "H -0.001 0.842 0.254", "H -3.024 -0.468 0.206", "H 2.948 1.055 0.350", "H 4.153 1.417 -0.586", "H -0.928 1.370 1.610", "H -1.278 1.998 0.154", "H -0.983 0.664 3.658", "H -1.047 -0.362 2.471"], "intermediate 3": ["O 0.163 2.050 -1.794", "Si -0.514 0.572 -1.876", "O 0.004 -0.158 -3.239", "O -2.135 0.660 -1.804", "O -0.060 -0.338 -0.554", "Al -1.077 -1.486 0.861", "O -2.402 -0.291 0.624", "O 0.399 -1.164 1.840", "O -1.915 2.267 1.386", "F -0.998 -2.782 -0.311", "F -1.911 -2.432 2.098", "N 0.755 1.614 1.999", "O -0.504 -2.803 -2.956", "O 2.455 -0.825 0.180", "O 2.465 1.898 -0.358", "H 1.049 2.100 -1.354", "H -0.161 -1.139 -3.262", "H -2.471 0.345 -0.914", "H -3.238 -0.555 1.034", "H 0.409 -1.616 2.695", "H -2.144 1.331 1.145", "H 0.689 0.567 2.024", "H -2.468 2.475 2.154", "H 1.397 1.894 1.237", "H -0.204 1.988 1.815", "H 0.915 -0.523 -0.467", "H 1.105 1.969 2.893", "H -0.652 -2.851 -1.983", "H 0.272 -3.359 -3.123", "H 1.899 -1.096 0.959", "H 2.884 -1.628 -0.152", "H 2.698 0.949 -0.252", "H 3.293 2.366 -0.544"], "saddle 4": ["O -2.147 1.556 1.082", "Si -1.273 1.776 -0.275", "O -2.055 1.158 -1.574", "O -0.990 3.389 -0.402", "O 0.183 1.033 -0.270", "Al 1.113 -0.589 -2.054", "O -0.020 0.385 -2.997", "O 0.419 -1.740 -0.893", "O 4.019 0.362 0.720", "F 1.813 -1.649 -3.238", "F 2.524 0.241 -1.513", "N 0.229 -1.439 1.844", "O -2.341 -1.658 -0.919", "O 1.705 1.035 1.945", "O -2.614 -1.037 1.689", "H -2.386 0.631 1.349", "H -1.387 0.867 -2.271", "H -1.740 3.999 -0.344", "H -0.120 0.120 -3.922", "H 0.652 -2.659 -1.090", "H 3.569 0.322 -0.153", "H -0.785 -1.329 2.030", "H 4.705 1.040 0.623", "H 0.593 -2.241 2.366", "H 0.356 -1.587 0.807", "H 0.770 1.125 0.526", "H 0.738 -0.579 2.117", "H -1.355 -1.747 -0.931", "H -2.483 -0.750 -1.251", "H 2.628 0.873 1.617", "H 1.742 1.827 2.502", "H -2.638 -1.388 0.757", "H -3.423 -1.345 2.125"], "the products' complex": ["O 2.609 0.567 -0.444", "Si 2.312 -0.895 0.211", "O 3.704 -1.767 0.185", "O 1.930 -0.851 1.793", "O 1.143 -1.625 -0.677", "Al -0.804 1.368 -2.018", "O 0.636 2.147 -1.350", "O -0.524 -0.292 -2.477", "O 0.370 1.126 2.706", "F -1.398 2.240 -3.359", "F -2.018 1.432 -0.796", "N -1.833 -0.167 1.489", "O 0.451 3.276 1.110", "O -1.098 -2.667 0.333", "O -2.497 -2.024 -1.878", "H 1.856 1.126 -0.782", "H 4.068 -2.019 -0.676", "H 1.376 -0.104 2.142", "H 1.092 2.782 -1.921", "H 0.148 -0.759 -1.936", "H 0.441 1.381 3.638", "H -2.691 -0.196 2.048", "H 0.439 1.968 2.173", "H -1.987 0.410 0.642", "H -1.064 0.265 2.047", "H 0.394 -2.098 -0.227", "H -1.571 -1.132 1.199", "H 0.517 2.890 0.196", "H 1.247 3.817 1.214", "H -1.673 -2.590 -0.476", "H -1.200 -3.571 0.666", "H -1.810 -1.365 -2.181", "H -2.563 -2.674 -2.593"]}, "run_times": ["search by a learned potential (OrbMol-v2) plus a model of solvation (33 atoms): 827 s on 32 vCPUs (AMD EPYC).", "convergence of saddles, with the descents to their ends, by B3LYP-D4 in C-PCM water, in PySCF, 8 runs (33 atoms): 511 to 1,319 s each on 16 vCPUs (AMD EPYC, Intel Xeon).", "relaxation of the lowest candidates by B3LYP-D4 in C-PCM water, in PySCF, 6 runs (33 atoms): 190 to 877 s each on 16 vCPUs (AMD EPYC, Intel Xeon).", "search by a learned potential (OrbMol-v2) plus a model of solvation, 5 runs (16 to 33 atoms): 200 to 2,483 s each on 16 vCPUs (AMD EPYC).", "vibrations by B3LYP-D4 in C-PCM water, in PySCF, 10 runs (33 atoms): 740 to 1,241 s each on 32 vCPUs (AMD EPYC).", "def2-TZVPD single points in PySCF, in four functionals in SMD water, and in ωB97M-V also in C-PCM and a vacuum, 15 runs (33 atoms): 884 to 1,523 s each on 8 vCPUs (AMD EPYC, Intel Xeon).", "relaxation of the lowest candidates by B3LYP-D4 in C-PCM water, in PySCF (16 atoms): 190 s on 8 vCPUs (AMD EPYC).", "vibrations by B3LYP-D4 in C-PCM water, in PySCF, 3 runs (16 to 17 atoms): 160 to 237 s each on 16 vCPUs (AMD EPYC).", "relaxation of the lowest candidates by B3LYP-D4 in C-PCM water, in PySCF, 6 runs (2 to 17 atoms): 12 to 290 s each on 4 vCPUs (AMD EPYC).", "def2-TZVPD single points in PySCF, in four functionals in SMD water, and in ωB97M-V also in C-PCM and a vacuum, 6 runs (2 to 17 atoms): 11 to 324 s each on 4 vCPUs (AMD EPYC, Intel Xeon).", "search by a learned potential (OrbMol-v2) plus a model of solvation, 3 runs (2 to 9 atoms): 11 to 208 s each on 4 vCPUs (AMD EPYC).", "vibrations by B3LYP-D4 in C-PCM water, in PySCF, 3 runs (2 to 9 atoms): 7 to 117 s each on 4 vCPUs (AMD EPYC)."]}